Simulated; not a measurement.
{"formula": "C24H38N4NiO4P2S4", "space_group": "P-1", "property": "refractive index and optical absorption", "method": {"name": "r²SCAN+rVV10 by independent particles, moved to HSE06's gap, without excitons, local fields, phonons or spin–orbit coupling", "program": "dft", "known_error": "We have no test on magnets, and in our tests on 54 other crystals with direct gaps over 1.2 eV, it missed the refractive index measured below the gap by 3% on average."}, "notes": ["In a magnet one shift for all transitions is crude, and those within an ion's own shell, which colour many such crystals, are missing. Local fields would lower the index and the absorption most for light polarised perpendicular to its chains.", "The onsets share the error of HSE06's gap. In our tests on 44 magnetic insulators of 3d metals, HSE06 missed the measured gap, mostly an edge of absorption, by 0.7 eV on average, and was usually too wide.", "Coordinates of k are in the reciprocal axes of the conventional cell.", "The remaining notes are on the crystal's structure and ground state.", "Without a U, the gap in r²SCAN+rVV10 of a compound with moments on an open d shell can be several times too narrow.", "r²SCAN+rVV10 can choose the wrong magnetic order, or give one to a crystal that really has none."], "caution": "The crystal's structure or ground state is in some doubt; see the notes after the results.", "structure": {"cell": {"a": 8.47, "b": 8.676, "c": 11.058, "alpha": 88.52, "beta": 81.5, "gamma": 89.47}, "sites": [["N", "2i", 0.1298, 0.1625, 0.8877], ["N", "2i", 0.4756, 0.4397, 0.5402], ["H", "2i", -0.0062, 0.7806, 0.5235], ["H", "2i", 0.0322, 0.6642, 0.0616], ["H", "2i", 0.0145, 0.6964, 0.3772], ["H", "2i", 0.1038, 0.53, 0.7898], ["H", "2i", 0.1468, 0.6427, 0.4805], ["H", "2i", 0.1585, 0.4763, 0.2395], ["H", "2i", 0.1971, 0.9797, 0.5654], ["H", "2i", 0.2752, 0.8226, 0.3182], ["H", "2i", 0.2878, 0.2973, 0.0846], ["H", "2i", 0.3053, 0.0049, 0.8274], ["H", "2i", 0.3079, 0.5949, 0.6211], ["H", "2i", 0.3329, 0.4798, 0.3098], ["H", "2i", 0.3589, 0.8511, 0.5233], ["H", "2i", 0.3352, 0.5611, 0.1609], ["H", "2i", 0.3546, 0.0336, 0.4477], ["H", "2i", 0.4507, 0.1803, 0.6689], ["H", "2i", 0.4251, 0.6209, 0.9148], ["H", "2i", 0.4333, 0.7142, 0.7694], ["H", "2i", 0.4558, 0.8224, 0.8999], ["Ni", "1a", 0, 0, 0], ["C", "2i", 0.0761, 0.307, 0.878], ["C", "2i", 0.0792, 0.7388, 0.4477], ["C", "2i", 0.1516, 0.414, 0.7946], ["C", "2i", 0.1922, 0.8658, 0.3956], ["C", "2i", 0.2644, 0.1218, 0.8152], ["C", "2i", 0.2812, 0.9378, 0.4888], ["C", "2i", 0.2871, 0.3696, 0.7149], ["C", "2i", 0.2883, 0.4668, 0.223], ["C", "2i", 0.3388, 0.3126, 0.169], ["C", "2i", 0.3455, 0.2198, 0.7277], ["C", "2i", 0.3581, 0.4784, 0.6214], ["C", "2i", 0.4828, 0.7129, 0.8551], ["P", "2i", 0.1469, 0.0737, 0.22], ["O", "2i", 0.0934, 0.9851, 0.3461], ["O", "2i", 0.2723, 0.1931, 0.2577], ["S", "2i", 0.0425, 0.8178, 0.8293], ["S", "2i", 0.2462, 0.9346, 0.0894]], "relaxed_in": "r²SCAN+rVV10", "starting_structure": "a measured one from the Crystallography Open Database"}, "values": {"refractive_index_at_long_wavelengths": 1.77, "electronic_permittivity": 3.13, "refractive_index_at_589_nm": 1.82, "refractive_index_at_589_nm_by_polarisation": {"at 41° from a": 1.64, "at 24° from b": 1.77, "at 48° from c": 2.05}, "birefringence_at_long_wavelengths": 0.281, "birefringence_at_589_nm": 0.415, "abbe_number": null, "onset_of_direct_absorption_at_1_per_μm_eV": 1.98, "onset_above_band_gap_eV": 0.06, "onset_of_direct_absorption_at_10_per_μm_eV": 3.45, "direct_absorption_at_589_nm_per_μm": 0, "efficiency_of_an_ideal_solar_cell_0.5_μm_thick_by_direct_absorption_percent": 6.3}, "ground_state": {"method": "r²SCAN+rVV10", "program": "dft", "energy_above_hull_meV_per_atom": 173, "magnetic_order": "ferromagnetic", "kind_of_order_is_decided_in_this_method": false}, "notes_on_the_results": {"notes": ["Every transition is moved up by 0.97 eV, which makes the least direct gap 1.96 eV, as in HSE06. The band gap in HSE06 is 1.92 eV, and without phonons nothing is absorbed between the two.", "The transition across r²SCAN+rVV10's least direct gap, at the zone-boundary point k = (0, 0.5, 0.5), is weak: its Kane energy 2|p|²/m is 0.02 eV, as a mean over polarisations. The first transition at that point whose mean Kane energy is 1 eV or more lies 1.48 eV higher.", "Some polarisation reaches 1 per μm at 1.96 eV, and each has done so by 4.00 eV. But they don't all reach it at once until 4.35 eV.", "Up to 9 eV, the mean ε₂, smoothed, has 8 peaks, of which the lowest in energy and the most prominent are 0.32 at 2.8 eV, 3.6 at 3.7 eV, 1.8 at 4.4 eV and 2.7 at 6.6 eV.", "The mean index rises by 0.0570 from 656 to 486 nm, for an Abbe number of 14.5, which doesn't count, since the crystal absorbs at or near those wavelengths.", "Sunlight (AM1.5G) offers 16.4 mA/cm² above the band gap of 1.92 eV, of which a film 500 nm thick on a mirror, with no reflection at its front, absorbs 4.3. With only the radiative loss of a perfect absorber with that gap, a film's efficiency would be 6.3%.", "The remaining notes are on the crystal's structure and ground state.", "The magnetic order is undecided, since the lowest states are too close to rank with confidence. The spins lie 8.5 Å or more apart and hardly couple, so they would be paramagnetic at all but the lowest temperatures."]}, "run_times": {"this_property": ["HSE06 single point with band energies (77 atoms, 12 k-points, bands at 6 k-points, spin-polarised): 86 s on 32 vCPUs (AMD EPYC).", "r²SCAN+rVV10 single point with independent-particle optics, 2 runs (77 atoms, 64 k-points, spin-polarised): 5.4 min (1 k-point for the optics, 98 empty bands) and 80 min (196 empty bands) on 16 vCPUs (AMD EPYC).", "Together these used 24 vCPU-hours."]}}